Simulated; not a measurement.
{"formula": "Na3La2(BO3)3", "space_group": "Amm2", "property": "phonon spectrum", "method": {"name": "harmonic phonons by finite displacements in r²SCAN", "program": "Our DFT code for the forces and phonopy 4.13 for the interpolation, with our own scripts for the force constants and sums", "known_error": "In our tests of r²SCAN, 11 of 136 crystals with a measured structure had an imaginary mode, and in 7 crystals whose lowest mode was at 20i to 73i cm⁻¹, VASP's lay within 9 cm⁻¹ of it."}, "notes": ["The force constants are from frozen waves at 6 distinct wavevectors, on a superlattice that is at least 10 Å across.", "The LO–TO splitting is from Born charges and ε∞ found by perturbation theory in our DFT code with r²SCAN.", "The optical frequencies at Γ are without the shift of the longitudinal modes.", "The zone's boundary is listed only where a wave doubles the cell.", "The dispersion's lines are in the reciprocal axes of the conventional cell, and run from Γ up to the wave that doubles the primitive cell. A point with * is interpolated, which is least sure for the lowest branches, and can make a real mode imaginary. At ζ = 0 the longitudinal modes have their shift for that direction.", "A negative frequency is an imaginary one.", "Wavevectors q are in the reciprocal axes of the conventional cell. After ≡ comes the shortest equivalent one.", "The remaining notes are on the crystal's structure and ground state.", "The gap in r²SCAN is typically 20 to 30% too narrow, by our tests."], "caution": "Some of these results are doubtful; see the notes after them.", "values": {"has_imaginary_modes": true, "most_imaginary_frequency_cm-1": -93, "most_imaginary_at": "q = (1/2, 1/2, 1/2)", "highest_frequency_cm-1": 1382, "optical_frequencies_at_gamma_cm-1": [46, 65, 95, 99, 107, 127, 132, 150, 157, 168, 169, 183, 184, 201, 203, 206, 208, 210, 212, 220, 228, 230, 230, 231, 263, 267, 282, 283, 290, 341, 580, 586, 590, 592, 616, 668, 742, 759, 771, 922, 922, 946, 1230, 1240, 1243, 1246, 1254, 1312], "highest_longitudinal_frequency_at_gamma_cm-1": 1382, "frequencies_at_zone_boundary_cm-1": {"q = (1/2, 1/2, 1/2)": [-93, 57, 85, 92, 99, 111, 122, 123, 135, 143, 145, 157, 169, 174, 186, 188, 205, 210, 214, 218, 220, 228, 229, 242, 244, 248, 249, 259, 260, 282, 322, 349, 376, 587, 589, 600, 601, 610, 659, 750, 751, 771, 910, 911, 948, 1225, 1231, 1237, 1271, 1299, 1342], "q = (1/2, 0, 0)": [-87, 73, 76, 81, 100, 105, 124, 129, 134, 151, 152, 165, 168, 175, 175, 179, 196, 205, 210, 214, 215, 224, 225, 237, 240, 243, 248, 256, 276, 281, 337, 340, 351, 584, 586, 600, 610, 612, 671, 742, 757, 772, 909, 912, 946, 1223, 1232, 1239, 1260, 1306, 1350], "q = (1/2, 0, 1) ≡ (1/2, 1, 0)": [-87, 55, 92, 99, 102, 117, 121, 122, 135, 144, 146, 159, 161, 172, 179, 190, 203, 207, 216, 216, 220, 225, 231, 238, 246, 252, 257, 264, 278, 284, 318, 349, 389, 587, 592, 593, 600, 611, 641, 741, 758, 771, 910, 911, 949, 1214, 1240, 1258, 1265, 1283, 1360], "q = (0, 0, 1) ≡ (0, 1, 0)": [7, 69, 71, 82, 90, 96, 100, 126, 129, 143, 145, 147, 169, 173, 175, 179, 182, 187, 196, 210, 210, 222, 231, 232, 246, 246, 256, 273, 279, 280, 292, 318, 400, 581, 584, 590, 603, 605, 647, 741, 762, 771, 922, 923, 950, 1225, 1238, 1239, 1248, 1308, 1364], "q = (0, 1/2, 1/2)": [42, 60, 77, 79, 89, 99, 114, 114, 126, 130, 148, 148, 154, 158, 179, 186, 188, 201, 207, 213, 214, 224, 226, 235, 237, 248, 252, 273, 273, 282, 284, 324, 373, 582, 584, 589, 602, 608, 662, 752, 758, 771, 922, 923, 948, 1229, 1239, 1247, 1250, 1286, 1340]}, "dispersion_cm-1": {"(ζ, 0, 0)": {"ζ = 0": [0, 0, 0, 46, 72, 95, 99, 107, 127, 132, 150, 167, 169, 183, 184, 191, 201, 203, 206, 209, 210, 212, 221, 228, 230, 230, 263, 267, 277, 282, 283, 341, 367, 580, 590, 592, 593, 616, 668, 742, 759, 774, 922, 922, 946, 1230, 1240, 1243, 1254, 1312, 1338], "ζ = 1/4*": [-64, 47, 61, 83, 85, 101, 103, 129, 135, 145, 150, 153, 165, 177, 182, 193, 196, 203, 205, 213, 214, 221, 225, 226, 234, 238, 257, 260, 277, 281, 308, 340, 361, 586, 588, 591, 604, 614, 669, 742, 758, 773, 916, 917, 946, 1227, 1237, 1242, 1254, 1309, 1344], "ζ = 1/2": [-87, 73, 76, 81, 100, 105, 124, 129, 134, 151, 152, 165, 168, 175, 175, 179, 196, 205, 210, 214, 215, 224, 225, 237, 240, 243, 248, 256, 276, 281, 337, 340, 351, 584, 586, 600, 610, 612, 671, 742, 757, 772, 909, 912, 946, 1223, 1232, 1239, 1260, 1306, 1350]}, "(0, ζ, 0)": {"ζ = 0": [0, 0, 0, 46, 65, 95, 99, 112, 127, 132, 150, 157, 168, 169, 183, 184, 201, 206, 208, 209, 210, 215, 220, 230, 230, 231, 250, 263, 280, 282, 290, 292, 416, 580, 586, 590, 597, 616, 675, 742, 762, 771, 922, 922, 946, 1230, 1240, 1243, 1246, 1280, 1382], "ζ = 5/12*": [-21, 34, 67, 69, 82, 94, 98, 109, 126, 129, 154, 157, 164, 167, 178, 180, 191, 191, 209, 210, 221, 221, 223, 227, 235, 240, 255, 266, 277, 285, 287, 301, 411, 580, 585, 590, 599, 613, 665, 741, 762, 771, 922, 923, 948, 1229, 1239, 1240, 1247, 1290, 1376], "ζ = 1/2*": [-20, 41, 68, 75, 90, 97, 100, 107, 126, 128, 154, 155, 164, 168, 177, 178, 189, 189, 207, 209, 221, 222, 223, 228, 238, 241, 255, 267, 276, 286, 287, 304, 409, 580, 585, 590, 599, 612, 661, 741, 762, 771, 922, 923, 948, 1229, 1239, 1239, 1247, 1293, 1374], "ζ = 1": [7, 69, 71, 82, 90, 96, 100, 126, 129, 143, 145, 147, 169, 173, 175, 179, 182, 187, 196, 210, 210, 222, 231, 232, 246, 246, 256, 273, 279, 280, 292, 318, 400, 581, 584, 590, 603, 605, 647, 741, 762, 771, 922, 923, 950, 1225, 1238, 1239, 1248, 1308, 1364]}, "(0, 0, ζ)": {"ζ = 0": [0, 0, 0, 46, 65, 99, 100, 107, 127, 133, 150, 157, 168, 178, 183, 189, 201, 203, 208, 210, 212, 220, 228, 230, 230, 231, 263, 267, 279, 283, 290, 341, 353, 580, 586, 591, 592, 620, 668, 755, 759, 771, 922, 922, 946, 1230, 1240, 1246, 1254, 1292, 1312], "ζ = 1/2*": [50, 54, 68, 77, 89, 110, 115, 117, 125, 130, 139, 148, 159, 166, 182, 182, 192, 202, 205, 210, 216, 221, 222, 238, 240, 240, 252, 272, 276, 282, 282, 341, 364, 582, 583, 590, 598, 612, 659, 752, 759, 771, 921, 923, 949, 1233, 1239, 1244, 1247, 1298, 1326], "ζ = 1": [7, 69, 71, 82, 90, 96, 100, 126, 129, 143, 145, 147, 169, 173, 175, 179, 182, 187, 196, 210, 210, 222, 231, 232, 246, 246, 256, 273, 279, 280, 292, 318, 400, 581, 584, 590, 603, 605, 647, 741, 762, 771, 922, 923, 950, 1225, 1238, 1239, 1248, 1308, 1364]}}, "density_of_states": {"bin_width_cm-1": 100, "percent_of_modes": [9, 24, 26, 5, 0, 7, 5, 6, 0, 6, 0, 0, 9, 3], "percent_imaginary": 1.6}, "mean_frequency_cm-1": null, "zero_point_energy_meV_per_atom": null, "vibrational_entropy_J_per_K_mol_atoms": null, "isochoric_heat_capacity_J_per_K_mol_atoms": null}, "structure": {"cell": {"a": 5.145, "b": 11.321, "c": 7.293}, "sites": [["Na", "2a", 0, 0, 0], ["Na", "2a", 0, 0, 0.4152], ["Na", "2b", 0.5, 0, 0.664], ["La", "4e", 0.5, 0.2128, 0.2892], ["B", "2b", 0.5, 0, 0.0614], ["B", "4d", 0, 0.215, 0.6118], ["O", "2b", 0.5, 0, 0.252], ["O", "4d", 0, 0.1744, 0.1923], ["O", "4e", 0.5, 0.1048, 0.9691], ["O", "8f", 0.233, 0.1586, 0.5774]], "relaxed_in": "r²SCAN", "starting_structure": "a calculated one from the Materials Project"}, "ground_state": {"method": "r²SCAN", "program": "our DFT code", "energy_above_hull_meV_per_atom": 0, "magnetic_order": "none"}, "notes_on_the_results": {"notes": ["There are imaginary modes at 3 of the 6 wavevectors that were calculated. The lowest calculated mode is 93i cm⁻¹ at q = (1/2, 1/2, 1/2). It has 66% of its kinetic energy on O and 29% on Na. O moves furthest. So the crystal would distort at 0 K, unless zero-point motion prevents it. Heat can make such a structure stable, which harmonic phonons can't show.", "The sums over the modes don't count as values, since they need every mode to be real. With every imaginary mode, which is 1.6% of all, taken as a real one of the same size, the sums over the zone give a mean frequency of 443 cm⁻¹, a zero-point energy of 82.3 meV per atom, and at 298 K an entropy of 20.9 and a heat capacity of 17.5 J/(K·mol of atoms). The lowest gap in the spectrum runs from 416 to 580 cm⁻¹."]}, "run_times": {"this_property": ["Our DFT code, r²SCAN single point, 33 runs (17 atoms, 64 k-points): 15 to 20 s each on 4 vCPUs (AMD EPYC), summing to 10 min.", "Our DFT code, r²SCAN single point, 103 runs (34 atoms, 32 k-points): 7 to 19 s each on 16 vCPUs (AMD EPYC), summing to 25 min.", "Our DFT code, r²SCAN DFPT permittivity and Born charges with their ground state (17 atoms, 48 k-points, further k-points of its own for the field's response): 14 s on 16 vCPUs (AMD EPYC).", "phonopy, phonon spectrum and thermal properties from given force constants (17 atoms): 12 s on 4 vCPUs (Intel Xeon).", "phonopy, phonon density of states from given force constants (17 atoms): 4 s on 4 vCPUs (Intel Xeon).", "phonopy, phonon dispersion from given force constants (17 atoms): 3 s on 4 vCPUs (Intel Xeon).", "Together these used 7.5 vCPU-hours."]}}